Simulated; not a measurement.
{"material": "Si/Si₀.₇₅Ge₀.₂₁₈₇₅Sn₀.₀₃₁₂₅ on Si(110)", "family": "junctions of silicon, germanium and tin", "design": {"substrate": "Si", "face": "110", "first": "Si", "second": "Si0.75Ge0.21875Sn0.03125"}, "junction": "Si/Si₀.₇₅Ge₀.₂₁₈₇₅Sn₀.₀₃₁₂₅ on Si(110)", "substrate": "Si", "face": "110", "method": "VASP. Each layer is strained to the substrate's lattice and relaxed in r²SCAN+rVV10. Its band edges are HSE06's, plus the shift that spin–orbit coupling gives the valence edge in r²SCAN. A superlattice of the two, relaxed in r²SCAN, lines them up. An alloy's conduction edge is the centre of its lowest unfolded valley. Its valence edge comes from the centre of its cell's three top levels, split again by the standard three-band formula, with its parents' calculated splitting under this strain and the cell's own strength of spin–orbit coupling.", "check_against_measurements": {"summary": "Against 19 measured junctions on (001), the barrier for holes missed by 0.10 eV on average, which passed narrowly. Most were measured by only one laboratory each, 17 have pure silicon as one side, and only three differ in tin, by up to 10%. The four barriers for electrons all join silicon to alloys with at most 35% germanium, so those in germanium-rich or tin alloys are unchecked, as are junctions of germanium with its tin alloys, the (110) face and the gaps.", "properties": {"barrier for holes": {"bar": "met", "least_change_taken_as_resolved": "0.2 eV"}, "barrier for electrons": {"bar": "missed, with only four measured junctions against the six needed, though those were 0.05 eV off on average", "least_change_taken_as_resolved": "0.2 eV"}}}, "limits": "The atoms are at rest and the interfaces abrupt. Each layer is taken as coherent and uniform, whether or not it could be grown so. This method's gaps are mostly too small, by up to about 0.3 eV in cubic III–V compounds, 0.5 in cubic II–VI ones and 0.9 in ZnO, so it can close a narrow gap that is really open. Against the centre of the top levels in cells of 256 atoms, in r²SCAN without spin–orbit coupling, an alloy's valence edge was mostly within 0.04 eV, but up to 0.12 too low in alloys of very unlike anions, whose highest, partly localised level lay up to 0.18 above it. The small cell also mixes the valleys, so the conduction edge can lie 0.3 eV above the cell's lowest level, and is then uncertain by about 0.1.", "definition": "A barrier is the step in energy that a carrier meets in passing from the first layer into the second, as the mean of the superlattice's two interfaces. For electrons it is the second layer's conduction edge less the first's, and for holes the first layer's valence edge less the second's.", "barriers_eV": {"HSE06": {"electrons": 0.01, "holes": -0.356}, "HSE06 with spin–orbit coupling": {"electrons": 0.01, "holes": -0.373}}, "alignment_as_calculated": "of type II, with electrons in the first layer and holes in the second, whose edges lie 0.75 eV apart, though its smaller barrier is near enough to zero for the method's error to change the type", "first_layer": {"material": "Si", "cell": "four atoms", "unstrained_a_by_Vegards_law_A": 5.432, "mean_strain_in_plane_percent": 0.0, "strain_along_growth_axis_percent": -0.0, "mean_tensile_stress_in_plane_GPa": 0.0, "mean_bond_lengths_A": {"Si–Si": 2.352}, "band_gap_eV": {"HSE06": 1.138, "HSE06 with spin–orbit coupling": 1.123}, "HSE06_valleys_above_conduction_edge_eV": {"Δ": [-0.0, -0.0, 0.0], "X": [0.15, 0.15, 0.15], "L": [1.1, 1.1, 1.1, 1.1], "Γ": [2.18]}, "r2SCAN_splitting_of_top_two_valence_bands_eV": 0.0, "structure_before_relaxing": {"cell_A": [[3.841, 0.0, 0.0], [0.0, 5.432, 0.0], [0.0, 0.0, 3.841]], "symbols": ["Si", "Si", "Si", "Si"], "positions_A": [[0.0, 0.0, 0.96], [0.0, 1.358, 2.881], [1.92, 2.716, 2.881], [1.92, 4.074, 0.96]]}, "structure_after_relaxing": {"cell_A": [[3.841, 0.0, 0.0], [0.0, 5.432, 0.0], [0.0, 0.0, 3.841]], "symbols": ["Si", "Si", "Si", "Si"], "positions_A": [[0.0, 0.0, 0.96], [0.0, 1.358, 2.881], [1.92, 2.716, 2.881], [1.92, 4.074, 0.96]]}}, "second_layer": {"material": "Si0.75Ge0.21875Sn0.03125", "cell": "one special quasirandom structure of 32 atoms", "unstrained_a_by_Vegards_law_A": 5.514, "mean_strain_in_plane_percent": -1.49, "strain_along_growth_axis_percent": 0.59, "mean_tensile_stress_in_plane_GPa": -3.0, "mean_bond_lengths_A": {"Ge–Ge": 2.41, "Ge–Sn": 2.547, "Si–Ge": 2.379, "Si–Si": 2.345, "Si–Sn": 2.503}, "band_gap_eV": {"HSE06": 0.792, "HSE06 with spin–orbit coupling": 0.76}, "HSE06_valleys_above_conduction_edge_eV": {"Δ": [0.17, 0.16, 0.0], "X": [0.28, 0.24, 0.02], "L": [1.09, 1.08, 0.82, 0.83], "Γ": [2.02]}, "splitting_of_top_two_valence_bands_from_its_parents_under_this_strain_eV": 0.078, "small_cells_own_highest_level_above_the_valence_edge_eV": -0.012, "structure_before_relaxing": {"cell_A": [[7.682, 0.0, 0.0], [0.0, 10.864, 0.0], [0.0, 0.0, 7.868]], "symbols": ["Si", "Si", "Si", "Si", "Ge", "Si", "Si", "Si", "Si", "Si", "Ge", "Ge", "Sn", "Ge", "Ge", "Si", "Si", "Si", "Si", "Ge", "Si", "Si", "Si", "Si", "Si", "Si", "Ge", "Si", "Si", "Si", "Si", "Si"], "positions_A": [[0.0, 0.0, 0.984], [0.0, 1.358, 2.951], [1.92, 2.716, 2.951], [1.92, 4.074, 0.984], [0.0, 0.0, 4.918], [0.0, 1.358, 6.885], [1.92, 2.716, 6.885], [1.92, 4.074, 4.918], [0.0, 5.432, 0.984], [0.0, 6.79, 2.951], [1.92, 8.148, 2.951], [1.92, 9.506, 0.984], [0.0, 5.432, 4.918], [0.0, 6.79, 6.885], [1.92, 8.148, 6.885], [1.92, 9.506, 4.918], [3.841, 0.0, 0.984], [3.841, 1.358, 2.951], [5.762, 2.716, 2.951], [5.762, 4.074, 0.984], [3.841, 0.0, 4.918], [3.841, 1.358, 6.885], [5.762, 2.716, 6.885], [5.762, 4.074, 4.918], [3.841, 5.432, 0.984], [3.841, 6.79, 2.951], [5.762, 8.148, 2.951], [5.762, 9.506, 0.984], [3.841, 5.432, 4.918], [3.841, 6.79, 6.885], [5.762, 8.148, 6.885], [5.762, 9.506, 4.918]]}, "structure_after_relaxing": {"cell_A": [[7.682, 0.0, 0.0], [0.0, 10.864, 0.0], [0.0, 0.0, 7.844]], "symbols": ["Si", "Si", "Si", "Si", "Ge", "Si", "Si", "Si", "Si", "Si", "Ge", "Ge", "Sn", "Ge", "Ge", "Si", "Si", "Si", "Si", "Ge", "Si", "Si", "Si", "Si", "Si", "Si", "Ge", "Si", "Si", "Si", "Si", "Si"], "positions_A": [[-0.03, 0.046, 0.976], [-0.004, 1.374, 2.925], [1.946, 2.695, 2.922], [1.932, 4.064, 0.982], [-0.002, 0.017, 4.906], [0.0, 1.381, 6.879], [1.943, 2.702, 6.886], [2.038, 3.956, 4.904], [0.022, 5.428, 1.001], [-0.001, 6.844, 2.833], [1.947, 8.163, 2.946], [1.942, 9.576, 0.982], [-0.006, 5.403, 4.884], [-0.027, 6.861, 6.973], [1.97, 8.183, 6.854], [1.947, 9.524, 4.897], [3.87, 0.051, 0.981], [3.844, 1.328, 2.93], [5.736, 2.681, 2.948], [5.754, 4.058, 0.986], [3.842, 0.019, 4.903], [3.84, 1.333, 6.876], [5.739, 2.685, 6.861], [5.643, 3.95, 4.902], [3.823, 5.443, 0.978], [3.843, 6.734, 2.942], [5.735, 8.18, 2.917], [5.737, 9.551, 0.957], [3.847, 5.412, 4.905], [3.866, 6.754, 6.862], [5.712, 8.197, 6.882], [5.734, 9.502, 4.921]]}}, "superlattice_before_relaxing": {"cell_A": [[7.682, 0.0, 0.0], [0.0, 10.864, 0.0], [0.0, 0.0, 31.052]], "symbols": ["Si", "Si", "Si", "Si", "Si", "Si", "Si", "Si", "Si", "Si", "Si", "Si", "Si", "Si", "Si", "Si", "Si", "Si", "Si", "Si", "Si", "Si", "Si", "Si", "Si", "Si", "Si", "Si", "Si", "Si", "Si", "Si", "Si", "Si", "Si", "Si", "Si", "Si", "Si", "Si", "Si", "Si", "Si", "Si", "Si", "Si", "Si", "Si", "Si", "Si", "Si", "Si", "Si", "Si", "Si", "Si", "Si", "Si", "Si", "Si", "Si", "Si", "Si", "Si", "Si", "Si", "Si", "Si", "Ge", "Si", "Si", "Si", "Si", "Si", "Ge", "Ge", "Sn", "Ge", "Ge", "Si", "Si", "Si", "Si", "Ge", "Si", "Si", "Si", "Si", "Si", "Si", "Ge", "Si", "Si", "Si", "Si", "Si", "Si", "Si", "Si", "Si", "Ge", "Si", "Si", "Si", "Si", "Si", "Ge", "Ge", "Sn", "Ge", "Ge", "Si", "Si", "Si", "Si", "Ge", "Si", "Si", "Si", "Si", "Si", "Si", "Ge", "Si", "Si", "Si", "Si", "Si"], "positions_A": [[0.0, 0.0, 0.96], [0.0, 1.358, 2.881], [1.92, 2.716, 2.881], [1.92, 4.074, 0.96], [0.0, 0.0, 4.801], [0.0, 1.358, 6.722], [1.92, 2.716, 6.722], [1.92, 4.074, 4.801], [0.0, 0.0, 8.642], [0.0, 1.358, 10.563], [1.92, 2.716, 10.563], [1.92, 4.074, 8.642], [0.0, 0.0, 12.483], [0.0, 1.358, 14.404], [1.92, 2.716, 14.404], [1.92, 4.074, 12.483], [0.0, 5.432, 0.96], [0.0, 6.79, 2.881], [1.92, 8.148, 2.881], [1.92, 9.506, 0.96], [0.0, 5.432, 4.801], [0.0, 6.79, 6.722], [1.92, 8.148, 6.722], [1.92, 9.506, 4.801], [0.0, 5.432, 8.642], [0.0, 6.79, 10.563], [1.92, 8.148, 10.563], [1.92, 9.506, 8.642], [0.0, 5.432, 12.483], [0.0, 6.79, 14.404], [1.92, 8.148, 14.404], [1.92, 9.506, 12.483], [3.841, 0.0, 0.96], [3.841, 1.358, 2.881], [5.762, 2.716, 2.881], [5.762, 4.074, 0.96], [3.841, 0.0, 4.801], [3.841, 1.358, 6.722], [5.762, 2.716, 6.722], [5.762, 4.074, 4.801], [3.841, 0.0, 8.642], [3.841, 1.358, 10.563], [5.762, 2.716, 10.563], [5.762, 4.074, 8.642], [3.841, 0.0, 12.483], [3.841, 1.358, 14.404], [5.762, 2.716, 14.404], [5.762, 4.074, 12.483], [3.841, 5.432, 0.96], [3.841, 6.79, 2.881], [5.762, 8.148, 2.881], [5.762, 9.506, 0.96], [3.841, 5.432, 4.801], [3.841, 6.79, 6.722], [5.762, 8.148, 6.722], [5.762, 9.506, 4.801], [3.841, 5.432, 8.642], [3.841, 6.79, 10.563], [5.762, 8.148, 10.563], [5.762, 9.506, 8.642], [3.841, 5.432, 12.483], [3.841, 6.79, 14.404], [5.762, 8.148, 14.404], [5.762, 9.506, 12.483], [7.652, 0.046, 16.34], [7.678, 1.374, 18.289], [1.946, 2.695, 18.286], [1.932, 4.064, 16.346], [7.68, 0.017, 20.27], [0.0, 1.381, 22.243], [1.943, 2.702, 22.25], [2.038, 3.956, 20.268], [0.022, 5.428, 16.365], [7.681, 6.844, 18.197], [1.947, 8.163, 18.31], [1.942, 9.576, 16.346], [7.676, 5.403, 20.248], [7.655, 6.861, 22.337], [1.97, 8.183, 22.218], [1.947, 9.524, 20.261], [3.87, 0.051, 16.345], [3.844, 1.328, 18.294], [5.736, 2.681, 18.312], [5.754, 4.058, 16.35], [3.842, 0.019, 20.267], [3.84, 1.333, 22.24], [5.739, 2.685, 22.225], [5.643, 3.95, 20.266], [3.823, 5.443, 16.342], [3.843, 6.734, 18.306], [5.735, 8.18, 18.281], [5.737, 9.551, 16.321], [3.847, 5.412, 20.269], [3.866, 6.754, 22.226], [5.712, 8.197, 22.246], [5.734, 9.502, 20.285], [7.652, 0.046, 24.184], [7.678, 1.374, 26.133], [1.946, 2.695, 26.13], [1.932, 4.064, 24.19], [7.68, 0.017, 28.114], [0.0, 1.381, 30.087], [1.943, 2.702, 30.094], [2.038, 3.956, 28.112], [0.022, 5.428, 24.209], [7.681, 6.844, 26.041], [1.947, 8.163, 26.153], [1.942, 9.576, 24.19], [7.676, 5.403, 28.092], [7.655, 6.861, 30.181], [1.97, 8.183, 30.062], [1.947, 9.524, 28.105], [3.87, 0.051, 24.188], [3.844, 1.328, 26.138], [5.736, 2.681, 26.156], [5.754, 4.058, 24.194], [3.842, 0.019, 28.111], [3.84, 1.333, 30.084], [5.739, 2.685, 30.068], [5.643, 3.95, 28.11], [3.823, 5.443, 24.186], [3.843, 6.734, 26.15], [5.735, 8.18, 26.124], [5.737, 9.551, 24.164], [3.847, 5.412, 28.113], [3.866, 6.754, 30.07], [5.712, 8.197, 30.09], [5.734, 9.502, 28.128]]}, "superlattice_after_relaxing": {"cell_A": [[7.682, 0.0, 0.0], [0.0, 10.864, 0.0], [0.0, 0.0, 31.052]], "symbols": ["Si", "Si", "Si", "Si", "Si", "Si", "Si", "Si", "Si", "Si", "Si", "Si", "Si", "Si", "Si", "Si", "Si", "Si", "Si", "Si", "Si", "Si", "Si", "Si", "Si", "Si", "Si", "Si", "Si", "Si", "Si", "Si", "Si", "Si", "Si", "Si", "Si", "Si", "Si", "Si", "Si", "Si", "Si", "Si", "Si", "Si", "Si", "Si", "Si", "Si", "Si", "Si", "Si", "Si", "Si", "Si", "Si", "Si", "Si", "Si", "Si", "Si", "Si", "Si", "Si", "Si", "Si", "Si", "Ge", "Si", "Si", "Si", "Si", "Si", "Ge", "Ge", "Sn", "Ge", "Ge", "Si", "Si", "Si", "Si", "Ge", "Si", "Si", "Si", "Si", "Si", "Si", "Ge", "Si", "Si", "Si", "Si", "Si", "Si", "Si", "Si", "Si", "Ge", "Si", "Si", "Si", "Si", "Si", "Ge", "Ge", "Sn", "Ge", "Ge", "Si", "Si", "Si", "Si", "Ge", "Si", "Si", "Si", "Si", "Si", "Si", "Ge", "Si", "Si", "Si", "Si", "Si"], "positions_A": [[-0.005, 0.007, 0.95], [-0.002, 1.362, 2.876], [1.917, 2.725, 2.875], [1.928, 4.07, 0.939], [0.0, 0.002, 4.799], [-0.0, 1.361, 6.721], [1.921, 2.719, 6.723], [1.919, 4.08, 4.802], [0.0, 0.006, 8.645], [-0.0, 1.362, 10.57], [1.921, 2.72, 10.573], [1.921, 4.076, 8.647], [0.001, 0.002, 12.493], [-0.001, 1.369, 14.412], [1.916, 2.732, 14.422], [1.919, 4.083, 12.494], [-0.004, 5.409, 1.019], [-0.001, 6.781, 2.916], [1.917, 8.144, 2.891], [1.933, 9.541, 1.006], [0.0, 5.437, 4.832], [-0.0, 6.798, 6.739], [1.921, 8.153, 6.727], [1.92, 9.507, 4.807], [-0.001, 5.435, 8.648], [0.0, 6.799, 10.558], [1.922, 8.154, 10.555], [1.922, 9.513, 8.641], [-0.001, 5.437, 12.466], [0.0, 6.785, 14.38], [1.917, 8.136, 14.371], [1.921, 9.51, 12.471], [3.843, 0.014, 0.998], [3.842, 1.38, 2.9], [5.764, 2.724, 2.887], [5.754, 4.062, 0.954], [3.84, 0.002, 4.805], [3.841, 1.36, 6.725], [5.76, 2.719, 6.721], [5.763, 4.082, 4.806], [3.841, 0.006, 8.646], [3.841, 1.361, 10.568], [5.76, 2.719, 10.562], [5.761, 4.076, 8.642], [3.84, 0.005, 12.49], [3.842, 1.386, 14.395], [5.766, 2.72, 14.382], [5.763, 4.084, 12.474], [3.846, 5.43, 0.946], [3.841, 6.792, 2.87], [5.765, 8.145, 2.878], [5.745, 9.52, 0.967], [3.84, 5.437, 4.798], [3.841, 6.794, 6.723], [5.76, 8.154, 6.725], [5.761, 9.507, 4.798], [3.841, 5.436, 8.647], [3.841, 6.795, 10.57], [5.76, 8.155, 10.567], [5.76, 9.513, 8.645], [3.842, 5.438, 12.496], [3.84, 6.794, 14.424], [5.765, 8.15, 14.415], [5.761, 9.509, 12.492], [7.657, 0.039, 16.351], [7.68, 1.371, 18.294], [1.949, 2.687, 18.291], [1.924, 4.068, 16.367], [7.68, 0.015, 20.273], [0.0, 1.378, 22.244], [1.942, 2.699, 22.249], [2.041, 3.95, 20.268], [0.026, 5.45, 16.303], [7.681, 6.854, 18.156], [1.95, 8.168, 18.298], [1.93, 9.54, 16.297], [7.676, 5.398, 20.209], [7.655, 6.849, 22.316], [1.97, 8.178, 22.213], [1.948, 9.524, 20.256], [3.866, 0.037, 16.308], [3.843, 1.306, 18.275], [5.733, 2.672, 18.306], [5.76, 4.071, 16.357], [3.844, 0.019, 20.262], [3.841, 1.331, 22.237], [5.741, 2.683, 22.224], [5.642, 3.942, 20.261], [3.816, 5.446, 16.357], [3.842, 6.732, 18.317], [5.73, 8.183, 18.283], [5.752, 9.538, 16.314], [3.849, 5.407, 20.273], [3.867, 6.749, 22.226], [5.713, 8.191, 22.243], [5.733, 9.501, 20.287], [7.651, 0.04, 24.181], [7.678, 1.37, 26.126], [1.946, 2.691, 26.12], [1.932, 4.061, 24.185], [7.679, 0.015, 28.106], [0.001, 1.37, 30.081], [1.947, 2.686, 30.076], [2.041, 3.946, 28.101], [0.023, 5.425, 24.202], [7.682, 6.833, 26.046], [1.946, 8.157, 26.163], [1.941, 9.568, 24.191], [7.678, 5.398, 28.112], [7.656, 6.868, 30.205], [1.977, 8.196, 30.097], [1.947, 9.52, 28.119], [3.871, 0.046, 24.184], [3.845, 1.324, 26.133], [5.737, 2.678, 26.159], [5.754, 4.055, 24.195], [3.844, 0.016, 28.106], [3.84, 1.306, 30.093], [5.735, 2.682, 30.091], [5.642, 3.939, 28.12], [3.822, 5.439, 24.182], [3.843, 6.729, 26.143], [5.736, 8.173, 26.121], [5.738, 9.544, 24.161], [3.847, 5.405, 28.101], [3.867, 6.75, 30.05], [5.708, 8.195, 30.08], [5.734, 9.499, 28.121]]}, "run_times": ["r²SCAN+rVV10 relaxation of a strained layer in VASP, 2 runs (4 to 32 atoms): 40 to 1,145 s each on 16 vCPUs (Intel Xeon).", "r²SCAN and HSE06 levels of a strained layer in VASP, 2 runs (4 to 32 atoms): 31 to 993 s each on 16 vCPUs (AMD EPYC, Intel Xeon).", "r²SCAN levels of a strained layer, without and with spin–orbit coupling, in VASP, 2 runs (4 to 32 atoms): 21 to 385 s each on 16 vCPUs (Intel Xeon).", "r²SCAN relaxation of the superlattice in VASP (128 atoms): 956 s on 60 vCPUs (AMD EPYC)."]}